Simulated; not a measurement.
{"formula": "Au8In2Al", "space_group": "C2/m", "property": "orbital make-up of the electronic states", "method": {"name": "r²SCAN, with Löwdin's projections of the states", "program": "our DFT code", "known_error": "In our tests on 61 crystals, our DFT code and VASP agreed within 0.05 eV on a centre and 1 point on a share nine times in ten, but another choice of orbitals often changes a share by 10 to 60% of itself, and typically moves a centre by 0.1 eV, or by 0.3 for an early metal's d and 0.7 for a metal's p."}, "notes": ["Our DFT code projects the states on free atoms' orbitals, made orthogonal by Löwdin's method, and our own script averages over energy, so counts and shares are approximate.", "A shell's centre is the mean energy of the middle 80% of its filled states, over all its element's atoms, and its marks are the means around their 10% and 90% points. Its count includes its share of the bonds, so a formally empty shell has one too.", "Energies are from the Fermi level, and states are counted down to −12 eV, or −17 for In 5s, In 5p and Al 3p. A shell may have gaps between its marks, so its centre is a mean and needn't be a level. Weight in a distant band can pull a mark far out, and the centre too.", "Densities of states are of both spins, and are converged to about 5%, except beside narrow peaks and in dips. Those at the Fermi level are averaged over about 0.1 eV, so beside a steep edge they take in its tail.", "The rest of the states lies in shells that aren't named, such as most elements' outer s, or in no orbital, as between the atoms. Most metals' empty p shells aren't projected on, so their neighbours' counts and shares take in part of that weight.", "These states are calculated without spin–orbit coupling, which would split Au 5d and In 5p."], "caution": "The crystal's structure or ground state is in some doubt; see the notes after the results.", "structure": {"cell": {"a": 16.811, "b": 4.289, "c": 5.889, "beta": 85.18}, "sites": [["Au", "4i", 0.0731, 0, 0.3646], ["Au", "4i", 0.1444, 0, 0.808], ["Au", "4i", 0.2459, 0, 0.1707], ["Au", "4i", 0.4672, 0, 0.243], ["In", "4i", 0.3251, 0, 0.5835], ["Al", "2a", 0, 0, 0]], "relaxed_in": "r²SCAN", "starting_structure": "a calculated one from the Alexandria database"}, "values": {"filled_shells": {"Au 5d": {"electrons_per_atom": 9.7, "centre_eV": -4.68, "lower_mark_eV": -6.3, "upper_mark_eV": -3.0}, "In 5s": {"electrons_per_atom": 1.4, "centre_eV": -5.73, "lower_mark_eV": -8.8, "upper_mark_eV": -0.9}, "In 5p": {"electrons_per_atom": 2.2, "centre_eV": -3.94, "lower_mark_eV": -7.5, "upper_mark_eV": -0.6}, "Al 3p": {"electrons_per_atom": 2.5, "centre_eV": -4.2, "lower_mark_eV": -7.4, "upper_mark_eV": -0.6}}, "states_at_the_fermi_level_per_eV_per_atom": 0.29, "mean_states_per_eV_per_atom_in_ranges_from_the_fermi_level": {"−1.5 to 0 eV": 0.32, "−0.3 to 0 eV": 0.3, "0 to 0.3 eV": 0.26, "0 to 1.5 eV": 0.28}, "shares_at_the_fermi_level_percent": {"In 5p": 25, "Au 5d": 20, "Al 3p": 12, "In 5s": 8, "the rest": 35}, "states_at_the_fermi_level_per_eV_per_atom_of_its_element": {"Au 5d": 0.081, "In 5s": 0.13, "In 5p": 0.4, "Al 3p": 0.38}}, "ground_state": {"method": "r²SCAN", "program": "our DFT code", "energy_above_hull_meV_per_atom": 27, "magnetic_order": "none"}, "notes_on_the_results": {"notes": ["Within 1.5 eV of the Fermi level the density of states, per eV and atom and averaged over about 0.1 eV, is highest (0.35) at −0.65 eV. Within 1.5 eV of the Fermi level it is lowest (0.24) at +0.25 eV.", "The remaining notes are on the crystal's structure and ground state.", "The crystal's relaxation moved far from the starting structure.", "Another structure of this formula, one from Alexandria in space group Immm, lies 8 meV per atom below the crystal."]}, "run_times": {"this_property": ["Our DFT code, r²SCAN single point with density of states (11 atoms, 486 k-points, 2,816-point k-mesh for the density of states): 3.9 min on 16 vCPUs (Intel Xeon)."]}}